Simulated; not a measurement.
{"formula": "Y2ScPtAu2In3", "space_group": "Amm2", "property": "plasma frequency and Fermi velocity", "method": {"name": "r²SCAN", "program": "The DFT code and BoltzTraP2 26.3.1", "known_error": "In our tests on 28 metals, its plasma frequencies missed the measured ones by 13% in the median and were mostly too high, most of all in the magnets Fe and FeSn, at 1.7 and 2.6 times the measured."}, "notes": ["BoltzTraP2 interpolated the bands from 195 irreducible k-points. The sums over the Fermi surface are at 300 K, without spin–orbit coupling. The plasma frequency is Drude's, unscreened. All electrons are taken to have one mean free path λ, which isn't calculated. Correlations that make electrons heavier are left out."], "values": {"plasma_frequency_eV": 3.54, "rms_fermi_velocity_1e5_m_per_s": 4.93, "resistivity_times_mean_free_path_1e-16_ohm_m2": 19.9, "lowest_plasma_frequency_eV": 2.34, "highest_plasma_frequency_eV": 5.15, "resistivity_times_mean_free_path_along_best_axis_1e-16_ohm_m2": 9.73, "resistivity_times_mean_free_path_along_worst_axis_1e-16_ohm_m2": 42.3}, "structure": {"cell": {"a": 3.83, "b": 13.252, "c": 7.681}, "sites": [["Y", "4d", 0, 0.2004, 0], ["Sc", "2a", 0, 0, 0.4032], ["Pt", "2a", 0, 0, 0.7949], ["Au", "4e", 0.5, 0.162, 0.3017], ["In", "2b", 0.5, 0, 0.0609], ["In", "4e", 0.5, 0.1284, 0.6671]], "relaxed_in": "r²SCAN", "starting_structure": "a calculated one from the Open Quantum Materials Database"}, "ground_state": {"method": "r²SCAN", "program": "dft", "energy_above_hull_meV_per_atom": 9, "magnetic_order": "none"}, "notes_on_the_results": {"notes": ["The plasma frequency is 5.15 eV along a, 2.36 along c and 2.34 along b, with a root mean square of 3.54. On their own k-mesh, these sums have 0.43 states per eV and atom at the Fermi level.", "The resistivity times λ is 9.73 × 10⁻¹⁶ Ω m² along a, 41.6 along b and 42.3 along c, with a harmonic mean of 19.9."]}, "run_times": {"this_property": ["r²SCAN single point with band energies (9 atoms, 210 k-points, bands at 81 k-points): 43 s on 4 vCPUs (AMD EPYC).", "r²SCAN single point with band energies, 2 runs (9 atoms, 210 k-points): 19 s (bands at 195 k-points) and 32 s (bands at 320 k-points) on 16 vCPUs (AMD EPYC).", "BoltzTraP2, band interpolation and Boltzmann transport, 2 runs (9 atoms, 6 bands): 5 s (195 irreducible k-points) and 6 s (81 irreducible k-points) on 4 vCPUs (AMD EPYC).", "Together these used 17 vCPU-minutes."]}}